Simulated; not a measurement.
{"step": "CF3C(O)CO* → CC(CF3)O* + O*", "face": "Rh(211)", "about": "Part of a network of reactions for the thermal atomic layer deposition of Rh on itself. The slab was cut from the crystal at rev-vdW-DF2's lattice (a = 3.811 Å), and is 8.4 Å thick, with its lowest 50% of atoms held. It has (111) terraces three atoms wide, between (100) steps. In rev-vdW-DF2's tests of this slab with Cl, CO and an adatom, a finer k-mesh than the energies' moved an energy of adsorption by up to 0.02 eV (1.3%), a wider cell (where the site was the same) by 0.006 eV (0.4%), and more held layers by 0.03 eV (1.7%), where the percentages are of those energies' mean size. The clean slab has no moment in rev-vdW-DF2, but r²SCAN+rVV10 has a magnetic state that is 2 meV an atom lower, which isn't used.", "method": "Plane-wave PAW DFT in our DFT code. rev-vdW-DF2 made the structures and vibrations, from starts that learned potentials proposed, and r²SCAN+rVV10, optB88-vdW and RPBE are single points on those structures. optB88-vdW is close kin to rev-vdW-DF2, so their agreement shows little, and RPBE has no dispersion, so it binds large fragments too weakly. A star marks what is adsorbed. Each fragment is alone in its cell on a clean face, where a film that grows is crowded and rough. Energies are electronic, with no zero-point energy unless they say so. The slab is Rh72, with its lowest 36 atoms held, in a cell of 1.07 nm² by 25 Å, with a dipole correction. Its k-mesh is 2×2 shifted for structures and 3×3 for energies, which are extrapolated from a Gaussian smearing of 0.2 eV. Each energy had a search for lower electronic states. rev-vdW-DF2's also tested for a magnet, and the other methods have spin only where it found one. Wavenumbers are with the slab held still, so by the reduced mass the stretch of a bond to one of its atoms is too low, by up to about half where that atom is much the lighter. Reactants and products are each at their lowest found, and apart, from runs that aren't among those timed here. Atoms count as bonded within 1.22 times the sum of their covalent radii plus 0.1 Å, and hollows of different stacking aren't told apart.", "search": "The learned potential PET-MAD began 18 scans and 40 guesses with the bonds half made, and refined the lowest, which it also tried at 24 other places. Another learned potential climbed from 32 copies of the lowest tops. DFT tried 1 of the lowest paths, and a lower one may exist. Moves between sites and conformers are taken to be faster than the step. One calculator jumped between all these structures, which is the likely cause of any warning on its trajectory's energy.", "known_errors": ["Against 15 barriers of small molecules on Ru, Rh, Ir and NiAl, derived from measurements (three are those of functionals that match molecular beams, one of them RPBE), the mean absolute error was 0.41 eV (46% of the mean size) in rev-vdW-DF2, 0.50 (55%) in r²SCAN+rVV10, 0.35 (39%) in optB88-vdW and 0.16 (18%) in RPBE. On average rev-vdW-DF2 put the 7 from the gas 0.56 eV (77%) too low, the 5 splittings on the surface 0.29 eV (31%) too low and the 3 recombinations 0.28 eV (22%) too high. In rev-vdW-DF2, 29 differences between them of over 0.2 eV (0.87 on average) were 58% off, and 86% had the right sign. So rev-vdW-DF2 missed our pass mark (0.2 eV and 25%, with differences under 50% off and 85% right in sign). RPBE met it. Trends between faces are barely tested. No measured case had a halogen, a precursor or a large ligand, or was on Mo or a silicide.", "A random 162 steps were searched again on PET-MAD alone, about three times as hard and from another seed. In rev-vdW-DF2 its top was over 0.1 eV lower (about 14% of a typical barrier) in 24, and that much higher in 11. Only 10 of the lower ones were converged saddles that lead to the products, and those were at most 0.5 eV lower.", "As a test of the program alone, VASP made r²SCAN+rVV10 single points on the same structures for 1099 steps of smaller fragments without spin. Its barriers differed from our DFT code's by a mean 0.004 eV (0.6% of their mean size), and by at most 0.03."], "outcome": "The top is a saddle that was converged on DFT's forces, with a negative curvature along its mode. DFT relaxations from its two sides gave the structures before and after it. Those could stop at 0.05 eV/Å, so either may be a shelf and no true minimum.", "top_above_the_reactants_eV": {"rev-vdW-DF2": 0.7, "r²SCAN+rVV10": 0.72, "optB88-vdW": 0.74, "RPBE": 0.93, "range": "0.23 eV, 30% of their mean size (0.04 eV without RPBE)"}, "reaction_energy_eV": {"rev-vdW-DF2": -0.5, "r²SCAN+rVV10": -0.57, "optB88-vdW": -0.45, "RPBE": -0.39, "range": "0.18 eV, 38% of their mean size (0.12 eV without RPBE)", "signs": "agree"}, "rates": {"about": "By transition-state theory, at kT/h over the highest in free energy of the top and the two sides, with no tunnelling, diffusion or count of equivalent paths. Where two fragments meet, a constant is per site, and is to be multiplied by both coverages. The adsorbate's atoms vibrate harmonically on a rigid slab, with imaginary modes and those under 50 cm⁻¹ raised to that, which understates the entropy of what is loosely bound.", "°C": [200, 300, 400], "forward": {"rev-vdW-DF2_zero_point_change_to_the_top_eV": -0.05, "rev-vdW-DF2_prefactor_over_the_top_at_300_°C_per_s": "3.2e+12", "log10_rate_constant_per_s": {"rev-vdW-DF2": [5.6, 6.8, 7.7], "r²SCAN+rVV10": [5.4, 6.7, 7.6], "optB88-vdW": [5.1, 6.4, 7.4], "RPBE": [3.1, 4.8, 6.0], "range": [2.5, 2.0, 1.7], "range_without_RPBE": [0.5, 0.4, 0.3]}}, "backward": {"rev-vdW-DF2_zero_point_change_to_the_top_eV": -0.02, "rev-vdW-DF2_prefactor_over_the_top_at_300_°C_per_s": "4.2e+12", "log10_rate_constant_per_s": {"rev-vdW-DF2": [0.0, 2.2, 3.8], "r²SCAN+rVV10": [-0.9, 1.5, 3.1], "optB88-vdW": [0.2, 2.3, 3.9], "RPBE": [-1.3, 1.2, 2.9], "range": [1.5, 1.1, 1.0], "range_without_RPBE": [1.1, 0.8, 0.8]}}}, "in_rev-vdW-DF2": {"apart": {"CF3C(O)CO*": "O to 1 Rh (×2); C to 1 Rh (×2)", "CC(CF3)O*": "C to 3 Rh; C to 1 Rh; O to 2 Rh", "O*": "O to 2 Rh"}, "along_the_path": {"before": {"eV_against_the_top_on_the_structures_mesh": -0.62, "parting_O1–C2_Å": 1.35, "bonded": "O to 2 Rh; C to 3 Rh; C to 1 Rh; O to 1 Rh"}, "top": {"eV_against_the_top_on_the_structures_mesh": 0.0, "parting_O1–C2_Å": 1.9, "bonded": "O to 2 Rh; C to 3 Rh; C to 1 Rh; O to 1 Rh"}, "after": {"eV_against_the_top_on_the_structures_mesh": -0.39, "parting_O1–C2_Å": 2.89, "bonded": "O to 2 Rh; C to 3 Rh; C to 1 Rh; O to 1 Rh"}}, "at_the_top": {"bonds_to_the_slab_Å": {"O1–Rh(s)": [1.95, 1.95], "C2–Rh(s)": [1.97, 2.03, 2.18], "C3–Rh(s)": [2.14], "O4–Rh(s)": [2.09]}, "own_bonds_Å": {"C2–C3": 1.47, "C3–O4": 1.33, "C3–C5": 1.53, "C5–F6": 1.35, "C5–F7": 1.36, "C5–F8": 1.35}, "bader_charge_e": -1.31, "bader_charges_e": {"O1": -0.7, "C2": -0.16, "C3": 0.64, "O4": -0.96, "C5": 1.75, "F6": -0.64, "F7": -0.63, "F8": -0.61}, "work_function_eV": {"clean": 5.15, "with_it": 5.7}, "d_band_centre_of_the_bonded_atoms_when_clean_eV": -1.78, "largest_move_of_a_slab_atom_Å": 0.17, "wavenumbers_cm-1": "415i 49 59 61 147 193 215 260 328 375 401 448 478 498 530 617 644 661 777 1055 1072 1098 1150 1235", "structure_Å": "O1 0.00 0.00 1.08; C2 1.14 1.19 0.14; C3 2.13 1.68 1.11; O4 3.31 1.08 1.23; C5 1.68 2.39 2.39; F6 0.46 2.97 2.25; F7 2.56 3.36 2.76; F8 1.60 1.51 3.42; Rh(s) 0.53 -1.58 0.07; Rh(s) -1.67 0.23 0.10; Rh(s) -0.18 1.93 -1.21; Rh(s) 1.87 0.18 -1.38; Rh(s) 2.28 2.87 -0.66; Rh(s) 4.30 1.07 -0.60"}}, "run_times": ["a search for a fragment's poses with the learned potential PET-MAD (80 atoms): 733 s on 16 vCPUs (AMD EPYC).", "a search for a step's saddles with the learned potential PET-MAD (80 atoms): 369 s on 16 vCPUs (AMD EPYC).", "rev-vdW-DF2 search for a saddle and its ends in our DFT code, with the learned potential PET-MAD choosing the steps (80 atoms): 428 s on 16 vCPUs (AMD EPYC).", "rev-vdW-DF2 relaxation of a slab in our DFT code (72 atoms): 34 s on 16 vCPUs (AMD EPYC).", "rev-vdW-DF2 single point on a slab in our DFT code, with a search for lower electronic states, 3 runs (72 to 80 atoms): 25 to 363 s each on 16 vCPUs (AMD EPYC).", "r²SCAN+rVV10 single point on a slab in our DFT code, with a search for lower electronic states, 2 runs (72 to 80 atoms): 122 to 202 s each on 16 vCPUs (AMD EPYC).", "optB88-vdW single point on a slab in our DFT code, with a search for lower electronic states, 2 runs (72 to 80 atoms): 38 to 118 s each on 16 vCPUs (AMD EPYC, Intel Xeon).", "RPBE single point on a slab in our DFT code, with a search for lower electronic states, 2 runs (72 to 80 atoms): 29 to 85 s each on 16 vCPUs (AMD EPYC, Intel Xeon).", "searches for saddles and their ends with a learned potential, and not DFT (80 atoms): 31 s on one shared H100.", "rev-vdW-DF2 force constants of an adsorbate by finite differences in our DFT code, 2 runs (80 atoms): 384 to 390 s each on 16 vCPUs (AMD EPYC)."]}